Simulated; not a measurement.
{"formula": "Ba2Ga4AlGe3", "space_group": "P-4m2", "property": "plasma frequency and Fermi velocity", "method": {"name": "r²SCAN", "program": "The DFT code and BoltzTraP2 26.3.1", "known_error": "In our tests on 28 metals, its plasma frequencies missed the measured ones by 13% in the median and were mostly too high, most of all in the magnets Fe and FeSn, at 1.7 and 2.6 times the measured."}, "notes": ["BoltzTraP2 interpolated the bands from 1470 irreducible k-points. The sums over the Fermi surface are at 300 K, without spin–orbit coupling. The plasma frequency is Drude's, unscreened. All electrons are taken to have one mean free path λ, which isn't calculated. Correlations that make electrons heavier are left out."], "structure": {"cell": {"a": 4.759, "c": 10.144}, "sites": [["Ba", "2g", 0, 0.5, 0.2488], ["Ga", "1a", 0, 0, 0], ["Ga", "1b", 0.5, 0.5, 0], ["Ga", "2g", 0, 0.5, 0.6223], ["Al", "1c", 0.5, 0.5, 0.5], ["Ge", "1d", 0, 0, 0.5], ["Ge", "2g", 0, 0.5, 0.8792]], "relaxed_in": "r²SCAN", "starting_structure": "a calculated one from the Alexandria database"}, "values": {"plasma_frequency_eV": 4.66, "rms_fermi_velocity_1e5_m_per_s": 7.58, "resistivity_times_mean_free_path_1e-16_ohm_m2": 20.0, "lowest_plasma_frequency_eV": 1.39, "highest_plasma_frequency_eV": 5.62, "resistivity_times_mean_free_path_along_best_axis_1e-16_ohm_m2": 14.2, "resistivity_times_mean_free_path_along_worst_axis_1e-16_ohm_m2": 114}, "ground_state": {"method": "r²SCAN", "program": "dft", "energy_above_hull_meV_per_atom": 102, "magnetic_order": "none"}, "notes_on_the_results": {"notes": ["The plasma frequency is 5.62 eV in the ab plane and 1.39 along c, with a root mean square of 4.66. On their own k-mesh, these sums have 0.33 states per eV and atom at the Fermi level.", "The resistivity times λ is 14.2 × 10⁻¹⁶ Ω m² in the ab plane and 114 along c, with a harmonic mean of 20.0."]}, "run_times": {"this_property": ["r²SCAN single point with band energies (10 atoms, 192 k-points, bands at 40 k-points): 26 s on 4 vCPUs (AMD EPYC).", "r²SCAN single point with band energies, 8 runs (10 atoms, 192 k-points): from 15 s (bands at 228 k-points) to 58 s (bands at 1,470 k-points) on 16 vCPUs (AMD EPYC), summing to 3.4 min.", "BoltzTraP2, band interpolation and Boltzmann transport, 5 runs (10 atoms, 6 bands): from 7 s (40 irreducible k-points) to 27 s (1,470 irreducible k-points) on 4 vCPUs (AMD EPYC), summing to 57 s.", "Together these used 60 vCPU-minutes."]}}